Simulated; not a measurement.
{"formula": "Ca3Ir4Ge4", "space_group": "I-43m", "property": "relaxed structure and formation energy", "method": {"name": "r²SCAN", "program": "our DFT code", "known_error": "On alloys and other crystals with few anions or none in our tests, it missed measured formation enthalpies by 0.05 eV per atom and volumes by 1.5% on average."}, "notes": ["A learned potential took the relaxation's first steps, and DFT finished it. No distortion of lower symmetry was looked for, except any that an order of spins or orbitals brings, so the crystal may be unstable against one.", "The values with spin–orbit coupling rest on a further run, with no atom moved. All the others leave it out. In our tests on six compounds, our DFT code and VASP differed by 0.01 eV per atom on average in the coupling's effect on the formation energy.", "The hull is built from a list of measured and predicted phases of these elements, in the same method. Most of those were relaxed by a learned potential and then loosely by DFT, which in a few left the potential's cell as it was.", "In our tests the cohesive energies of 22 transition metals missed by 0.4 eV per atom on average, and a compound carries its elements' errors in proportion.", "The states at the Fermi level are averaged over about 0.1 eV.", "The formation energy is relative to fcc Ca, fcc Ir and diamond Ge.", "Our list of phases has no other structure of this formula, so none was compared."], "structure": {"cell": {"a": 7.583}, "sites": [["Ca", "6b", 0, 0.5, 0.5], ["Ir", "8c", 0.1346, 0.1346, 0.1346], ["Ge", "8c", 0.3132, 0.3132, 0.3132]], "relaxed_in": "r²SCAN", "before_relaxation": {"source": "a calculated one from the Materials Project", "space_group": "I-43m", "cell": {"a": 7.591}, "sites": [["Ca", "6b", 0, 0.5, 0.5], ["Ir", "8c", 0.1349, 0.1349, 0.1349], ["Ge", "8c", 0.3133, 0.3133, 0.3133]]}}, "values": {"formation_energy_eV_per_atom": -0.747, "energy_above_hull_meV_per_atom": 0, "cohesive_energy_eV_per_atom": 5.32, "band_gap_eV": 0.0, "states_at_fermi_level_per_eV_per_atom": 0.59, "unenhanced_sommerfeld_coefficient_mJ_per_K2_per_mol_of_atoms": 1.39, "density_g_per_cm3": 8.99, "volume_Å3_per_atom": 19.82, "magnetic_order": "none", "formation_energy_with_spin_orbit_eV_per_atom": -0.732, "band_gap_with_spin_orbit_eV": 0.0, "states_at_fermi_level_with_spin_orbit_per_eV_per_atom": 0.58, "dimensions_of_bonding": 3, "is_polar": false, "nearest_neighbours_Å": {"Ir–Ge": 2.34, "Ca–Ge": 3.11}, "neighbours": {"Ca": "8 Ge (4 at 3.11 and 4 at 3.64 Å), 4 Ir at 3.12 Å and 4 Ca at 3.79 Å", "Ir": "4 Ge (1 at 2.34 and 3 at 2.50 Å), 3 Ir at 2.89 Å and 3 Ca at 3.12 Å", "Ge": "4 Ir (1 at 2.34 and 3 at 2.50 Å) and 6 Ca (3 at 3.11 and 3 at 3.64 Å)"}, "lowest_mixture_of_other_formulas": [{"formula": "CaIr2Ge2", "space_group": "I4/mmm", "share_of_atoms": 0.682, "formation_energy_eV_per_atom": -0.736, "structure_is_from": "the Materials Project"}, {"formula": "Ca3Ir2Ge2", "space_group": "Pbcm", "share_of_atoms": 0.318, "formation_energy_eV_per_atom": -0.767, "structure_is_from": "Alexandria"}], "energy_above_that_mixture_meV_per_atom": -1}, "measured": ["The measured Debye temperature is about 235 K, from the low-temperature heat capacity, on a polycrystal (von Rohr et al., Physical Review B, 2014).", "The measured superconducting critical temperature is about 1.8 K, from the heat capacity, on a polycrystal (von Rohr et al., Physical Review B, 2014).", "The measured Sommerfeld coefficient is about 25 mJ/K² per mole of formula units, at low temperatures, from the heat capacity, on a polycrystal (von Rohr et al., Physical Review B, 2014).", "Measured: Sommerfeld coefficient 2.27 mJ/(K² mol of atoms) (roughly, at low temperatures, from the heat capacity, on a polycrystal)."], "notes_on_the_results": {"notes": ["The relaxed crystal is itself among the listed phases, one from the Materials Project, and the Materials Project or the COD lists a sample in its space group.", "No lower state came from starting with parallel or opposed spins."]}, "run_times": {"relaxation_and_ground_state": ["Our DFT code, r²SCAN single point, 7 runs: from 12 s (11 atoms, 6×6×6 k-mesh, light settings) to 2.7 min (22 atoms, 108 k-points, spin-polarised, light settings) on 4 vCPUs (Intel Xeon), summing to 6.7 min.", "Our DFT code, r²SCAN single point, 4 runs (spin-polarised, light settings): from 25 s (11 atoms, 6×6×6 k-mesh) to 2.3 min (22 atoms, 108 k-points) on 16 vCPUs, summing to 5.2 min.", "Our DFT code, r²SCAN relaxation (11 atoms, 6×6×6 k-mesh, 3 steps): 40 s on 4 vCPUs (Intel Xeon).", "Our DFT code, r²SCAN single point with band energies (11 atoms, 6×6×6 k-mesh, bands at 50 k-points): 28 s on 4 vCPUs (Intel Xeon).", "Our DFT code, r²SCAN single point with density of states (11 atoms, 5×5×5 k-mesh, 10×10×10 k-mesh for the density of states): 59 s on 4 vCPUs (Intel Xeon).", "Our DFT code, r²SCAN+SOC single point with density of states (11 atoms, 5×5×5 k-mesh, 10×10×10 k-mesh for the density of states): 44 s on 16 vCPUs (AMD EPYC).", "Together these used 2.2 vCPU-hours."]}}